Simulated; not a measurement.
{"formula": "AgCdAlTe3", "space_group": "Cm", "property": "point defect", "of": {"defect": "Mg on Al's site"}, "method": {"name": "r²SCAN+rVV10 supercell at one k-point, searched from several starting structures in PBEsol, corrected for its size, and set against HSE06's band edges", "program": "VASP 6.6.1, with our DFT code for the band edges and the permittivity, and pydefect 0.10.1 for the correction", "known_error": "Twenty-four acceptors' levels were 0.26 eV from measured ones on average, and mostly too deep; formation energies were 0.5 eV off for Schottky and Frenkel pairs, nearly all in halides, and a like calculation of neutral oxygen vacancies was 0.8 eV off."}, "notes": ["Charges from +1 to −1 were calculated, in a supercell of 48 atoms whose images lie 10.9 Å apart. There, at one mean-value k-point, away from Γ, VASP relaxed eight defect structures with PBEsol, and then, with r²SCAN+rVV10, the best at each charge that the defect held. A relaxation stops, often at its first step in the second functional, once it is predicted to gain under 4 meV more in the first or 8 meV in the second, and that gain is counted. One that runs out of steps may have up to 50 meV left. The size correction (after Kumagai and Oba) uses a static permittivity of 9.8 to 10.3 by axis.", "The remaining notes are on the crystal's structure and ground state.", "r²SCAN+rVV10 puts Cu's and Ag's filled d levels too high, so such a compound's gap is typically 0.6 to 1.1 eV too narrow, and can close."], "caution": "Some of these results are doubtful; see the notes after them.", "structure": {"cell": {"a": 14.828, "b": 4.427, "c": 6.434, "beta": 115.74}, "sites": [["Ag", "2a", 0, 0, 0], ["Cd", "2a", 0.3283, 0, 0.3257], ["Al", "2a", 0.6595, 0, 0.6421], ["Te", "2a", 0.1602, 0, 0.8833], ["Te", "2a", 0.5014, 0, 0.2558], ["Te", "2a", 0.8242, 0, 0.5899]], "relaxed_in": "r²SCAN+rVV10", "starting_structure": "a calculated one, made by putting other elements into a structure from the Materials Project or the Crystallography Open Database and relaxing it with the learned potential PET-OMat"}, "values": {"host_band_gap_eV": 1.32, "stable_charges": [0, -1], "further_charges_may_be_stable": true, "transition_levels": [{"charges": "0/-1", "above_valence_band_eV": null, "below_conduction_band_eV": null}], "formation_energy_with_fermi_level_at_valence_band_top_eV": {"+1": 1.31, "0": 0.49, "-1": 0.58}, "formation_energy_with_fermi_level_in_mid_gap_eV": -0.08, "growth_for_these_energies": {"favours_the_defect": "most", "chemical_potentials_from_elements_at_0_K_eV": {"Mg": -1.97, "Al": -1.34}, "in_equilibrium_with": ["the phases into which the crystal would decompose, in its place", "solid AgAlTe₂ from the Materials Project", "solid Ag₂Te from the Materials Project", "solid MgTe from the Materials Project", "solid MgTe₂ from the Materials Project"]}, "unpaired_electrons": {"0": 1, "-1": 0}}, "ground_state": {"method": "r²SCAN+rVV10", "program": "our DFT code", "energy_above_hull_meV_per_atom": 20, "magnetic_order": "none"}, "notes_on_the_results": {"notes": ["Aligned by the mean electrostatic potential, HSE06's valence-band top lies 0.30 eV below r²SCAN+rVV10's, and its conduction-band bottom 0.12 eV above r²SCAN+rVV10's, whose gap is 0.90 eV with the supercell's settings. These values leave out spin–orbit coupling, which narrows the ground state's gap by 0.07 eV. Unless it is said below, a deep level stays put while those edges move, so its depth changes by that edge's shift.", "It isn't clear whether one of its orbitals shifts with a band edge from r²SCAN to HSE06, which leaves its donor level and its acceptor level unsettled.", "At a charge of −1, it has 4 Te at 2.68 to 2.82 Å, where Al had 4 Te at 2.57 to 2.70 Å. At a charge of 0, with one unpaired electron and 35% of the atoms' spin on three Te, it has 4 Te at 2.71 to 2.82 Å, where Al had 4 Te at 2.57 to 2.70 Å.", "These energies put the crystal 20 meV per atom above its competing phases of other formulas, which is within the functional's error, so it is taken as level with them, which narrows the chemical potentials' range or fixes them.", "These further numbers aren't settled. At a charge of 0 the search for a trapped hole found one that is bound by 0.10 eV, but only 23% of it lies on its leading atom. The distortion that traps the hole costs 0.08 eV, so that its light would peak at 1.15 eV.", "These numbers aren't settled, and are only for information. Counted from the valence-band top, the runs put the level (0/−1) at 0.09 eV.", "With the Fermi level less than 0.74 eV below the conduction-band bottom its energy is below zero, so it would form until it had pushed the Fermi level back.", "At a charge of +1, where it isn't stable, the last carriers may be the band's own, which only so small a cell holds near the defect. Only the nearest neighbours are listed, so longer bonds may be left out."]}, "run_times": {"this_property": ["Our DFT code, r²SCAN single point, 2 runs (6 atoms): 5 s (48 k-points) and 29 s (192 k-points) on 4 vCPUs.", "Our DFT code, r²SCAN single point with band energies (6 atoms, 135 k-points, bands at 164 k-points): 17 s on 16 vCPUs (Intel Xeon).", "Our DFT code, r²SCAN single point with band energies (6 atoms, 135 k-points, bands at 21 k-points): 22 s on 4 vCPUs (Intel Xeon Platinum 8488C).", "Our DFT code, HSE06 single point with band energies (6 atoms, 72 k-points, bands at 2 k-points): 77 s on 16 vCPUs (AMD EPYC).", "Our DFT code, HSE06 single point (6 atoms, 72 k-points): 59 s on 16 vCPUs (AMD EPYC).", "Our DFT code, r²SCAN single point with band energies (6 atoms, 135 k-points, bands at 4 k-points): 14 s on 4 vCPUs (AMD EPYC).", "Our DFT code, r²SCAN DFPT Γ-point phonons, permittivity and Born charges with their ground state (6 atoms, 135 k-points, further k-points of its own for the field's response): 66 s on 16 vCPUs (AMD EPYC).", "pydefect, finite-size charge corrections, 13 runs: 1 to 4 s each on 4 vCPUs (AMD EPYC), summing to 36 s.", "Its runs, timed or not, include those on the perfect crystal, and any on an element, but not those behind its hull of competing phases."]}}